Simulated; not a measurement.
{"formula": "CaAgZn2Al2", "space_group": "P-3m1", "property": "Bader charges", "method": {"name": "r²SCAN, with Bader's analysis of the density", "program": "our DFT code", "known_error": "In our tests on over 100 crystals, our DFT code's and VASP's mean charges of an element differed by 0.01 e in the median, and by about 0.3 e at most, in perchlorates, where our DFT code's match a calculation with all the electrons."}, "notes": ["A Bader charge is not an oxidation state: in a salt it's usually smaller, and in an alloy it also counts how the atoms share the space.", "Our own script averages the atoms' charges, and gives any maximum of the density on a bond between two like atoms of a non-metal or metalloid to those atoms.", "Electrons between the atoms, as in an electride, count as an atom's unless the density has a maximum there."], "values": {"mean_charges_e": {"Ca": 1.38, "Ag": -0.75, "Zn": -1.11, "Al": 0.79}, "mean_basin_volumes_Å3": {"Ca": 14.8, "Ag": 21.2, "Zn": 24.2, "Al": 15.1}}, "structure": {"cell": {"a": 4.339, "c": 7.027}, "sites": [["Ca", "1a", 0, 0, 0], ["Ag", "1b", 0, 0, 0.5], ["Zn", "2d", "1/3", "2/3", 0.277], ["Al", "2d", "1/3", "2/3", 0.6801]], "relaxed_in": "r²SCAN", "starting_structure": "a calculated one from the Alexandria database"}, "ground_state": {"method": "r²SCAN", "program": "our DFT code", "energy_above_hull_meV_per_atom": 118, "magnetic_order": "none"}, "run_times": {"this_property": ["Our DFT code, r²SCAN single point with Bader charges (6 atoms, 972 k-points): 29 s on 4 vCPUs (Intel Xeon)."]}}